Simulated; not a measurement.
{"formula": "Ta5W4Ir", "space_group": "P4/mmm", "property": "Bader charges", "method": {"name": "r²SCAN, with Bader's analysis of the density", "program": "our DFT code", "known_error": "In our tests on over 100 crystals, our DFT code's and VASP's mean charges of an element differed by 0.01 e in the median, and by about 0.3 e at most, in perchlorates, where our DFT code's match a calculation with all the electrons."}, "notes": ["Sites are numbered by element in the order of the structure's list, and are given only where an element's atoms differ by 0.05 e or more.", "A Bader charge is not an oxidation state: in a salt it's usually smaller, and in an alloy it also counts how the atoms share the space.", "Our own script averages the atoms' charges, and gives any maximum of the density on a bond between two like atoms of a non-metal or metalloid to those atoms.", "Electrons between the atoms, as in an electride, count as an atom's unless the density has a maximum there.", "The values leave out spin–orbit coupling."], "structure": {"cell": {"a": 3.23, "c": 15.999}, "sites": [["Ta", "1a", 0, 0, 0], ["Ta", "2g", 0, 0, 0.2023], ["Ta", "2g", 0, 0, 0.4007], ["W", "2h", 0.5, 0.5, 0.1007], ["W", "2h", 0.5, 0.5, 0.3034], ["Ir", "1d", 0.5, 0.5, 0.5]], "relaxed_in": "r²SCAN", "starting_structure": "a calculated one from the Alexandria database"}, "values": {"mean_charges_e": {"Ta": 0.87, "W": -0.69, "Ir": -1.57}, "charges_of_unlike_sites_e": {"Ta1": 0.71, "Ta2": 0.74, "Ta3": 1.07}, "mean_basin_volumes_Å3": {"Ta": 14.3, "W": 18.8, "Ir": 20.4}}, "ground_state": {"method": "r²SCAN", "program": "our DFT code", "energy_above_hull_meV_per_atom": 73, "magnetic_order": "none"}, "run_times": {"this_property": ["Our DFT code, r²SCAN single point with Bader charges (10 atoms, 512 k-points): 64 s on 4 vCPUs (AMD EPYC)."]}}